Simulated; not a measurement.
{"formula": "LaMg2VN4", "space_group": "Pmn2_1", "property": "orbital make-up of the electronic states", "method": {"name": "r²SCAN, with Löwdin's projections of the states", "program": "our DFT code", "known_error": "In our tests on 61 crystals, our DFT code and VASP agreed within 0.05 eV on a centre and 1 point on a share nine times in ten, but another choice of orbitals often changes a share by 10 to 60% of itself, and typically moves a centre by 0.1 eV, or by 0.3 for an early metal's d and 0.7 for a metal's p."}, "notes": ["Our DFT code projects the states on free atoms' orbitals, made orthogonal by Löwdin's method, and our own script averages over energy, so counts and shares are approximate.", "A shell's centre is the mean energy of the middle 80% of its filled states, over all its element's atoms, and its marks are the means around their 10% and 90% points. Its count includes its share of the bonds, so a formally empty shell has one too.", "What a shell has below the lowest energy that is counted, as in the 2s bands of N, O and F, is left out, so its count can be short.", "Energies are from the valence-band top, and states are counted down to −12 eV. A shell may have gaps between its marks, so its centre is a mean and needn't be a level. Weight in a distant band can pull a mark far out, and the centre too.", "The shares of the highest filled and the lowest empty state are means over any states that are degenerate with them. Those within 0.3 eV can differ, since a flatter band nearby can outweigh that state.", "The rest of the states lies in shells that aren't named, such as most elements' outer s, or in no orbital, as between the atoms. Most metals' empty p shells aren't projected on, so their neighbours' counts and shares take in part of that weight.", "The d shell of La is wide enough to take in part of the neighbours' states, so its weight in the filled states can be too high.", "The f shell of La is empty in the free atom, so its count is mixed in from other states, and its weight in the filled states depends much on the projection.", "r²SCAN puts the empty f levels of La too low, so their share of the lowest empty states can be too high.", "The remaining notes are on the crystal's structure and ground state.", "The gap in r²SCAN is typically 20 to 30% too narrow, by our tests."], "structure": {"cell": {"a": 7.1, "b": 5.826, "c": 5.427}, "sites": [["La", "2a", 0, 0.1499, 0], ["Mg", "4b", 0.2454, 0.3397, 0.485], ["V", "2a", 0, 0.8051, 0.4786], ["N", "2a", 0, 0.1201, 0.5212], ["N", "2a", 0, 0.7665, 0.1488], ["N", "4b", 0.2074, 0.6729, 0.6067]], "relaxed_in": "r²SCAN", "starting_structure": "a calculated one from the Alexandria database"}, "values": {"filled_shells": {"La 5d": {"electrons_per_atom": 1.5, "centre_eV": -2.29, "lower_mark_eV": -3.8, "upper_mark_eV": -0.7}, "La 4f": {"electrons_per_atom": 0.2, "centre_eV": -1.47, "lower_mark_eV": -3.1, "upper_mark_eV": -0.3}, "V 3d": {"electrons_per_atom": 3.1, "centre_eV": -2.64, "lower_mark_eV": -3.7, "upper_mark_eV": -1.6}, "N 2p": {"electrons_per_atom": 4.3, "centre_eV": -1.93, "lower_mark_eV": -3.5, "upper_mark_eV": -0.4}}, "shares_within_0.3_eV_of_the_valence_band_top_percent": {"N 2p": 88, "La 5d": 4, "La 4f": 2, "V 3d": 1, "the rest": 5}, "shares_within_0.3_eV_of_the_conduction_band_bottom_percent": {"V 3d": 56, "La 5d": 16, "N 2p": 13, "La 4f": 4, "the rest": 11}, "shares_of_the_highest_filled_state_percent": {"N 2p": 87, "La 5d": 5, "V 3d": 2, "La 4f": 1, "the rest": 7}, "shares_of_the_lowest_empty_state_percent": {"V 3d": 46, "La 5d": 32, "N 2p": 11, "La 4f": 1, "the rest": 10}}, "ground_state": {"method": "r²SCAN", "program": "our DFT code", "energy_above_hull_meV_per_atom": 0, "magnetic_order": "none"}, "run_times": {"this_property": ["Our DFT code, r²SCAN single point with density of states (16 atoms, 100 k-points, 800-point k-mesh for the density of states): 32 s on 16 vCPUs (AMD EPYC)."]}}